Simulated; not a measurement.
{"formula": "PbCo3(P2O7)2", "space_group": "P2_1/c", "property": "magnetic ground state among collinear orders", "method": {"name": "r²SCAN+U (U = 2.3 eV on Co)", "program": "dft", "known_error": "On oxides and halides with a U in our tests, it told rightly whether a magnet has a net moment or is an antiferromagnet in 158 of 184, missed measured ordered moments by 0.3 μB on average, and gave an order to 10 of 11 that really have none. Its competing phases and elements may have used any of our builds. Put on one zero, their energies agreed within 0.13 meV per atom in nine of ten, but about one magnetic run in fifty ended in another state."}, "notes": ["The moments are spins alone, and a site's is that within a sphere whose radius is about 0.4 of its atom's shortest bond.", "A label such as Co1 counts that element's sites, in the structure's order.", "The values with spin–orbit coupling rest on a further run, with no atom moved and the spins started along c. All the others leave it out.", "In our tests on oxides, the gap in r²SCAN with a U missed measured ones by 0.5 eV on average, and was about as often too wide as too narrow."], "caution": "Some of these results are doubtful; see the notes after them.", "structure": {"cell": {"a": 7.501, "b": 7.766, "c": 9.556, "beta": 112.15}, "sites": [["Pb", "2a", 0, 0, 0], ["Co", "2b", 0.5, 0, 0], ["Co", "4e", 0.3146, 0.1252, 0.4728], ["P", "4e", 0.1048, 0.0562, 0.7014], ["P", "4e", 0.3898, 0.7035, 0.1948], ["O", "4e", 0.0974, 0.5177, 0.8072], ["O", "4e", 0.1241, 0.1748, 0.5825], ["O", "4e", 0.1842, 0.6298, 0.1799], ["O", "4e", 0.2313, 0.1172, 0.8625], ["O", "4e", 0.3469, 0.6246, 0.6137], ["O", "4e", 0.4734, 0.5775, 0.1137], ["O", "4e", 0.4989, 0.2104, 0.1349]], "relaxed_in": "r²SCAN+U (U = 2.3 eV on Co)", "starting_structure": "a calculated one from the Materials Project"}, "values": {"magnetic_order": "antiferromagnetic", "kind_of_order_is_decided_in_this_method": true, "net_moment_μB_per_formula_unit": 0.0, "site_moments_μB": {"Co1": [2.64, -2.64], "Co2": [2.65, -2.65], "O4": [0.03, -0.03], "O6": [0.04, -0.04], "O7": [0.04, -0.04]}, "with_spin_orbit": {"sizes_of_spin_moments_μB": {"Co": 2.64}}, "without_it_on_the_same_k_points": {"sizes_of_spin_moments_μB": {"Co": 2.64}}, "list_of_orders": [{"order": "the ground state's order (spins opposed in none of the Co1–Co2 pairs at 3.19 Å, all at 4.79 Å and none of the Co2–Co2 pairs at 5.31 Å)", "energy_meV_per_magnetic_atom": -2.2}, {"order": "spins opposed in none of the Co1–Co2 pairs at 3.19 Å, all at 4.79 Å and all of the Co2–Co2 pairs at 5.31 Å", "energy_meV_per_magnetic_atom": -1.3}, {"order": "spins opposed in 1/4 of the Co1–Co2 pairs at 3.19 Å, 3/4 at 4.79 Å and half of the Co2–Co2 pairs at 5.31 Å", "energy_meV_per_magnetic_atom": -1.2}, {"order": "spins opposed in all of the Co1–Co2 pairs at 3.19 Å, all at 4.79 Å and none of the Co2–Co2 pairs at 5.31 Å", "energy_meV_per_magnetic_atom": -0.4}, {"order": "parallel spins", "energy_meV_per_magnetic_atom": 0}]}, "ground_state": {"method": "r²SCAN+U", "program": "dft", "energy_above_hull_meV_per_atom": 0}, "notes_on_the_results": {"notes": ["By their coarse meshes of k-points, the list's energies can be several meV off.", "Spins are parallel out to 3.27 Å, and opposed in all of the Co1–Co2 pairs at 4.79 Å and in none at 5.03 Å. The spins form alternating (001) layers, 4.4 Å apart.", "This is the lowest state found from 19 collinear starts. The list's distances and energies, per Co, are from rougher runs with fewer k-points, on the structure relaxed from parallel spins. With the full k-points, and relaxed only where that promised a gain, this state lies 2.2 meV per Co below parallel spins. Relaxing this order promised next to no gain, so its structure is the one to which the parallel start relaxed. The list leaves out further states, from −1.0 up.", "The electrons with a U may settle in several states, and this is the lowest that a search found in this cell."]}}